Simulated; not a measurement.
{"material": "amorphous In₅₀Sn₂₇Ga₁₄Al₉ oxide", "nominal_atomic_percent": {"Al": 3.42, "Ga": 5.31, "In": 18.98, "O": 62.05, "Sn": 10.25}, "how_its_cells_were_made": "The learned potential PET-MAD-S 1.6 cooled 6 melts of about 101 atoms (starting temperature 3600 to 4400 K) at 80 to 250 K/ps, with its pressure corrected to DFT's, to 45% of their starting temperature, and then to 300 K in a few ps. VASP, in r²SCAN+rVV10 without spin, then relaxed each glass's atoms and volume at 0 K. Springs kept the hot anions from pairing. So fast a quench leaves more disorder than a real glass has, and the composition may really crystallise or unmix.", "cell": "Number 3 of 6. One cell's values scatter about the glass's.", "atoms_in_the_cell": {"Al": 3, "Ga": 5, "In": 20, "O": 64, "Sn": 11}, "structure": {"method": "A learned potential's quench, last relaxed in r²SCAN+rVV10 by our DFT code.", "cubic_cell_side_angstrom": 10.95, "positions_angstrom": {"Al": [[4.78, 5.82, 6.41], [2.55, 2.06, 10.31], [8.99, 0.87, 7.73]], "Ga": [[10.8, 0.67, 10.38], [4.88, 3.01, 4.6], [3.23, 6.01, 2.41], [2.54, 2.16, 2.57], [4.55, 0.07, 5.44]], "In": [[7.7, 9.38, 6.62], [4.38, 6.2, 10.19], [8.6, 3.6, 10.86], [7.29, 3.88, 7.46], [5.67, 8.28, 3.72], [4.69, 8.9, 7.9], [7.53, 6.75, 1.07], [1.76, 4.12, 5.24], [0.45, 6.72, 3.24], [7.78, 1.36, 4.52], [5.49, 0.11, 1.88], [3.85, 3.23, 7.98], [0.04, 8.95, 7.68], [8.69, 0.26, 1.47], [1.94, 6.37, 8.14], [2.75, 9.52, 2.35], [0.23, 10.77, 4.04], [7.97, 9.65, 9.81], [2.47, 8.08, 5.29], [10.74, 8.09, 0.08]], "O": [[3.13, 2.97, 4.18], [5.84, 2.6, 8.13], [2.21, 2.97, 0.79], [9.78, 4.35, 1.67], [5.55, 6.55, 4.94], [1.63, 8.9, 0.59], [9.73, 1.78, 0.48], [7.1, 8.6, 2.06], [0.33, 4.98, 7.33], [8.2, 5.25, 6.06], [1.67, 0.58, 10.66], [3.71, 7.3, 6.79], [1.32, 8.7, 3.66], [1.88, 0.48, 2.93], [8.1, 3.44, 4.1], [10.77, 4.94, 4.63], [4.23, 2.3, 10.11], [9.07, 2.71, 7.47], [9.66, 9.97, 2.87], [3.3, 4.73, 6.57], [1.94, 2.52, 8.72], [4.42, 1.99, 2.0], [9.84, 10.1, 10.88], [6.21, 6.9, 10.42], [2.35, 6.01, 4.11], [7.63, 0.64, 8.86], [5.69, 1.43, 4.89], [10.01, 7.5, 4.67], [8.17, 4.84, 9.14], [8.98, 7.39, 7.43], [9.25, 9.94, 8.06], [3.51, 8.0, 9.44], [2.92, 10.1, 5.75], [0.9, 2.42, 6.31], [4.23, 5.12, 1.11], [4.47, 10.66, 9.1], [6.77, 10.74, 0.18], [1.51, 5.93, 1.49], [3.05, 5.02, 9.24], [6.73, 2.45, 0.06], [4.63, 10.12, 3.6], [3.96, 7.67, 2.58], [6.76, 8.58, 8.39], [8.35, 0.38, 6.15], [7.17, 4.72, 1.02], [5.85, 5.84, 7.87], [5.73, 4.16, 5.84], [3.94, 10.23, 0.82], [0.96, 3.35, 2.88], [5.61, 9.8, 6.31], [10.6, 1.14, 8.61], [8.66, 7.64, 10.35], [7.2, 0.98, 2.62], [1.78, 10.09, 8.35], [10.73, 3.91, 10.06], [0.28, 10.52, 6.1], [0.53, 7.55, 9.19], [9.85, 1.48, 3.75], [3.63, 1.45, 6.65], [7.46, 8.87, 4.69], [9.92, 7.33, 1.85], [5.6, 4.12, 3.26], [0.89, 7.37, 6.51], [7.83, 6.38, 3.19]], "Sn": [[5.88, 1.18, 9.63], [9.98, 3.42, 3.47], [0.04, 3.13, 8.1], [8.73, 8.26, 3.31], [2.81, 9.81, 10.16], [0.68, 4.19, 0.92], [1.85, 0.59, 6.89], [7.51, 6.7, 8.8], [5.55, 3.55, 1.32], [6.98, 5.12, 4.42], [9.99, 6.16, 6.2]]}}, "density": {"method": "The volume that VASP's r²SCAN+rVV10 gave after the learned potential's quench.", "known_error": "It was 4% from the measured density (root mean square) in 45 oxide glasses and dense films.", "g_per_cm3": 6.39}, "thermal_conductivity": {"method": "Calculated by the harmonic theory of Allen and Feldman, in r²SCAN+rVV10 without spin, by our plane-wave PAW DFT code. That relaxed the cell's atoms again at its volume, to 0.003 eV/Å, and found its force constants by perturbation theory, at 500 eV and Γ. They were interpolated to 4×4×4 wavevectors, with the long-ranged forces of the Born charges. A mode's diffusivity sums its couplings to the others by the heat flux, and we gave that sum's delta function a Gaussian's standard deviation of 1 meV, which is four spacings of the lower half of the modes. The modes have Bose–Einstein statistics, and the structure is frozen at every temperature. Anharmonicity, the long free paths of sound waves, any electrons' heat and a film's interfaces are left out.", "known_error": "It usually reads low, and it failed its check on films. For about 55 bulk oxide glasses at room temperature, it gave a median 0.8 of the measured value, and 0.65 to 1.1 for eight in ten. About a quarter of those were measured as diffusivities, which we multiplied by our own heat capacities. For 19 oxide and nitride films the median was 0.8 too, but that range was 0.5 to 1.6, and it predicted the changes between one laboratory's films no better than assuming none. In–Zn and In–Ga–Zn oxides read 0.45 to 0.75, and no oxide of Hf or Zr could be checked. Other temperatures are nearly unchecked, and the cold values can be much lower still, as Si₃N₄'s was at 100 K.", "at_300_k_w_per_m_k": 0.837, "along_x_y_and_z_at_300_k_w_per_m_k": [0.899, 0.814, 0.799], "by_temperature_w_per_m_k": {"100 K": 0.467, "150 K": 0.615, "200 K": 0.717, "250 K": 0.788, "300 K": 0.837, "400 K": 0.898, "500 K": 0.931, "600 K": 0.951}}, "dielectric_response": {"method": "Perturbation theory in r²SCAN+rVV10 by our DFT code, on a shifted 2×2×2 mesh, with the ions' part from the harmonic modes at Γ. One soft mode can dominate that part in a cell.", "known_error": "These weren't themselves checked against measurements. In 356 oxide cells both constants were a median 2% above those of a method in VASP, whose static constant erred by about 25% against measured oxides. That one was 1.6 to 1.8 times too high for five of nine films with much La or Zr, and only 0.4 to 0.6 of the four highest measured constants, those of Nb₂O₅, SrTa₂O₆, LaLuO₃ and a bismuth borate.", "electronic_dielectric_constant": 4.19, "static_dielectric_constant": 16.3, "mean_born_charges_e": {"Al": 2.89, "Ga": 3.0, "In": 3.29, "O": -2.09, "Sn": 4.02}}, "notes_on_the_results": {"remarks": ["2 of the 6 melts showed Bragg peaks at first, and ended amorphous only when cooled again, faster."]}, "run_times": ["r²SCAN+rVV10 relaxation, perturbation theory with a field and Allen–Feldman sums in our DFT code (103 atoms): 690 s on 16 vCPUs (AMD EPYC)."]}